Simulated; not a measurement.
{"formula": "Sm3RuO7", "space_group": "Amm2", "property": "magnetic ordering temperature, exchange couplings and magnons", "method": {"name": "r²SCAN fit to collinear orders' energies, with a classical Monte Carlo", "program": "Our DFT code and UppASD 6.0.2", "known_error": "On insulators in our tests, it came within a quarter of the measured ordering temperature for 8 of 17, and was mostly too high."}, "notes": ["These values belong to the calculated collinear order, which may well not be the real one, and another order would have others.", "The couplings are from the energies of collinear orders, with the relaxed crystal held. 17 runs were made, in cells of up to 88 atoms. The k-meshes have 8 to 24 points.", "The Curie–Weiss temperature is much rougher than an ordering temperature, and can have the wrong sign where couplings compete.", "With the same couplings, quantum spins S would have mean-field and Curie–Weiss temperatures (S + 1)/S times as large as these classical ones.", "The remaining notes are on the crystal's structure and ground state.", "Sm is calculated as trivalent, with its 4f electrons held in the core, so their moment and levels are left out. Its PAW file is pslibrary's, regenerated with an added f projector that was set by agreement with VASP.", "Sm's empty 4f level may really lie below the conduction band, and narrow the gap.", "r²SCAN can choose the wrong magnetic order, or give one to a crystal that really has none."], "caution": "Some of these results are doubtful; see the notes after them.", "structure": {"cell": {"a": 7.431, "b": 10.722, "c": 7.449}, "sites": [["Sm", "4c", 0.2475, 0, 0], ["Sm", "4d", 0, 0.2196, 0.3357], ["Sm", "4e", 0.5, 0.2268, 0.7306], ["Ru", "4c", 0.2515, 0, 0.537], ["O", "2a", 0, 0, 0.4583], ["O", "2b", 0.5, 0, 0.6264], ["O", "4d", 0, 0.1336, 0.0583], ["O", "4e", 0.5, 0.1312, 0.0069], ["O", "8f", 0.2117, 0.126, 0.7279], ["O", "8f", 0.2927, 0.1287, 0.3638]], "relaxed_in": "r²SCAN", "starting_structure": "a measured one from the Crystallography Open Database"}, "values": {"neel_temperature_without_4f_moments_K": null}, "ground_state": {"method": "r²SCAN", "program": "our DFT code", "energy_above_hull_meV_per_atom": 0, "magnetic_order_without_4f_moments": "antiferromagnetic"}, "notes_on_the_results": {"notes": ["The fit is too poor for any of the figures below to be given as a value. Such a misfit comes from couplings of more than two spins, from orbitals that are filled differently in different orders, or from longer couplings than could be fitted.", "They are fitted to E = −Σ J e·e over pairs of unit vectors, so a positive J favours parallel spins. There are 7 couplings, out to 7.5 Å, which take in those of longer bonds. Of the couplings, 3 are too small to tell from none, and taken as none. The fit misses the energies by 0.93 meV per spin, where those energies span 14 meV per spin. The spins are Ru 3.0 μB, by the orders' net moments. The 4f spins of Sm are left out, since those electrons are held in the core. So these results are for the other spins alone. In the real crystal the 4f spins couple to those, which can change the order, its temperature and its magnons, most where the other spins' own couplings are weak.", "The chief couplings in meV, each with the first atom's number of such neighbours and how their spins lie: Ru–Ru +2.5 (1 at 3.69 Å, parallel), −8.5 (1 at 3.74 Å, opposed), −0.9 (2 at 6.53 Å, parallel), −0.9 (2 at 7.45 Å, opposed).", "All of one atom's couplings add up to: Ru +11.0 meV. In such a sum each counts as positive where it favours this order. In the model, parallel spins lie 10 meV per spin above this order, with the structure held.", "Cooled in UppASD, the model ends in another collinear order, 1.7 meV per spin below this order. That gain is 23.7% of the cooled state's energy. In that state the Ru–Ru pairs at 6.53 Å that are parallel in this order have a mean cosine of −1.00. The gain is under twice what the fit misses its own energies by, so it doesn't show which state is really lower.", "In a classical Monte Carlo (UppASD) the cooled state orders at 27 K, against 56 K in mean field. That state isn't the collinear order that was calculated. The Curie–Weiss temperature is −37 K.", "The remaining notes are on the crystal's structure and ground state.", "The crystal's relaxation began in space group Cmcm with 22 atoms in the primitive cell, and didn't keep that symmetry.", "The pattern of the opposed spins is in doubt, since the order that was lowest in rougher runs seems to lack a change of structure by which the ground state gained. In rougher runs, whose k-points may differ, another magnetic order has nearly the lowest one's energy, and a gap in r²SCAN that is about 0.3 eV narrower.", "Without a U, the gap in r²SCAN of a compound with moments on an open d shell can be several times too narrow.", "The ground state leaves out spin–orbit coupling, which is strong on Ru, and can change or remove the moments, and with them the order and any gap."]}, "run_times": {"this_property": ["Our DFT code, r²SCAN single point, 17 runs (spin-polarised): from 30 s (44 atoms, 24 k-points) to 69 s (88 atoms, 12 k-points) on 16 vCPUs, summing to 13 min.", "UppASD, classical Heisenberg Monte Carlo temperature scan with the model's ground state (4 spins and 12 couplings per cell, supercells of some thousands of spins): 24 s on 16 vCPUs (AMD EPYC).", "Together these used 3.5 vCPU-hours."]}}